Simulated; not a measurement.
{"formula": "Bi2Sn6Se9", "space_group": "Cmcm", "property": "Mössbauer parameters", "of": {"nucleus": "119Sn"}, "method": {"name": "r²SCAN+rVV10", "program": "dft", "known_error": "In our tests its isomer shifts missed 27 measured ones by 0.12 mm/s on average, and its splittings were typically a quarter off, and too large for tin(II)."}, "notes": ["The parameters are for atoms at rest. The splitting has the sign of eQVzz, for the excited nucleus's tabulated quadrupole moment Q of −132 mb (Stone, IAEA, INDC(NDS)-0833, 2021). A site's number counts its element's sites in the structure's order.", "The isomer shift is against CaSnO₃ or SnO₂, from the density at the nucleus by a straight line that is fitted to measured shifts. How well it ranks similar crystals hasn't been tested.", "Spin–orbit coupling is left out, which can move the gradients at and beside Bi and Sn. In our tests it moved some heavy elements' by next to nothing, and Bi's in Bi₂Se₃ by over half.", "Where the asymmetry is near 1, the signs and Vzz's axis say little.", "The remaining notes are on the crystal's structure and ground state.", "Without spin–orbit coupling, the gap in r²SCAN+rVV10 of a compound of Pb, Bi or Po can be far wider than the real one, as it is in PbTe and Bi₂Te₃.", "With spin–orbit coupling a gap in r²SCAN+rVV10 is usually too narrow, so it needn't be nearer the real one than the gap without."], "structure": {"cell": {"a": 4.186, "b": 13.859, "c": 32.403}, "sites": [["Bi", "8f", 0, 0.4548, 0.117], ["Sn", "4a", 0, 0, 0], ["Sn", "4c", 0, 0.9168, 0.25], ["Sn", "8f", 0, 0.1755, 0.1745], ["Sn", "8f", 0, 0.2679, 0.5586], ["Se", "4c", 0, 0.276, 0.25], ["Se", "8f", 0, 0.0883, 0.0844], ["Se", "8f", 0, 0.1815, 0.641], ["Se", "8f", 0, 0.3628, 0.0291], ["Se", "8f", 0, 0.46, 0.6954]], "relaxed_in": "r²SCAN+rVV10", "starting_structure": "a calculated one from the Open Quantum Materials Database"}, "values": {"sites": {"Sn1": {"isomer_shift_mm_per_s": 3.7, "quadrupole_splitting_mm_per_s": -0.01, "Vzz_1e21_V_per_m2": 0.11, "asymmetry": 0.84, "Vzz_axis": "towards a neighbouring Se"}, "Sn2": {"isomer_shift_mm_per_s": 3.74, "quadrupole_splitting_mm_per_s": -0.86, "Vzz_1e21_V_per_m2": 10.3, "asymmetry": 0.13, "Vzz_axis": "along c"}, "Sn3": {"isomer_shift_mm_per_s": 3.62, "quadrupole_splitting_mm_per_s": 0.13, "Vzz_1e21_V_per_m2": -1.4, "asymmetry": 0.91, "Vzz_axis": "towards a neighbouring Se"}, "Sn4": {"isomer_shift_mm_per_s": 3.67, "quadrupole_splitting_mm_per_s": -0.09, "Vzz_1e21_V_per_m2": 1.07, "asymmetry": 0.15, "Vzz_axis": "towards a neighbouring Se"}}, "mean_isomer_shift_mm_per_s": 3.67}, "ground_state": {"method": "r²SCAN+rVV10", "program": "dft", "energy_above_hull_meV_per_atom": 34, "magnetic_order": "none"}, "notes_on_the_results": {"notes": ["By Löwdin's projections, Sn2's valence shell holds 1.91 s and 1.68 p electrons, of which the p orbital along the axis of Vzz holds 0.51 electrons, and the two across it 0.58 each on average; Sn3's valence shell holds 1.86 s and 1.77 p electrons, of which the p orbital along the axis of Vzz holds 0.60 electrons, and the two across it 0.58 each on average; Sn4's valence shell holds 1.88 s and 1.75 p electrons, of which the p orbital along the axis of Vzz holds 0.58 electrons, and the two across it 0.59 each on average. These counts move charge from anions to cations, so they compare only between sites with like neighbours, and to about 0.03 electron. So small an imbalance says little about the gradient. In a few test crystals an s electron was worth about +3.6 mm/s of shift, and a p electron −0.4."]}, "run_times": {"this_property": ["r²SCAN+rVV10 single point with electric field gradients (34 atoms, 48 k-points): 42 s on 16 vCPUs (Intel Xeon).", "r²SCAN+rVV10 single point (34 atoms, 48 k-points): 71 s on 16 vCPUs (Intel Xeon).", "Together these used 30 vCPU-minutes."]}}